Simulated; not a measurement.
{"formula": "C12H8Cl2N4Ni", "space_group": "P2_1/c", "property": "effective masses", "method": {"name": "r²SCAN+rVV10 without spin–orbit coupling or phonons, as the bare bands' conductivity masses, averaged over each edge's carriers at 300 K", "program": "The DFT code and BoltzTraP2 26.3.1", "known_error": "We have no test on magnets or on bands as narrow as its electrons' and holes', whose masses depend strongly on the functional, and whose real carriers often hop as small polarons."}, "notes": ["A carrier's mass is the harmonic mean over directions.", "The distance to the next band is the least at one k-point, among the states within 0.1 eV of the edge.", "A density-of-states mass is that of one band with both spins which would hold as many carriers.", "The moments are held in their order, which a real crystal may have lost at 300 K. Another order, even of nearly the same energy, can halve or double a heavy mass.", "Values are capped at 50 mₑ. A heavier mass is only rough, and the interpolation's noise can make it far too light.", "Coordinates of k are in the reciprocal axes of the conventional cell.", "The remaining notes are on the crystal's structure and ground state.", "Without a U, the gap in r²SCAN+rVV10 of a compound with moments on an open d shell can be several times too narrow.", "r²SCAN+rVV10 can choose the wrong magnetic order, or give one to a crystal that really has none."], "caution": "Some of these results are doubtful; see the notes after them.", "structure": {"cell": {"a": 3.549, "b": 6.923, "c": 25.778, "beta": 90.75}, "sites": [["Ni", "2a", 0, 0, 0], ["C", "4e", -0.0458, 0.1514, 0.5681], ["C", "4e", 0.0024, 0.0349, 0.6112], ["C", "4e", 0.1214, 0.0771, 0.1142], ["C", "4e", 0.1273, 0.119, 0.6575], ["C", "4e", 0.1838, 0.1816, 0.1593], ["C", "4e", 0.2045, -0.002, 0.7011], ["N", "4e", 0.0164, 0.1579, 0.069], ["N", "4e", 0.2734, 0.6083, 0.2344], ["H", "4e", 0.1383, 0.5904, 0.9685], ["H", "4e", -0.053, 0.6182, 0.108], ["H", "4e", 0.1665, 0.5773, 0.6135], ["H", "4e", 0.2777, 0.1114, 0.1946], ["Cl", "4e", 0.4858, 0.2042, 0.9669]], "relaxed_in": "r²SCAN+rVV10", "starting_structure": "a measured one from the Crystallography Open Database"}, "values": {"electron_mass_mₑ": 4.1, "electron_masses_by_direction_mₑ": {"at 3° from a": 1.9, "at 3° from the normal to the ab plane": 6.4, "along b": 18}, "electron_density_of_states_mass_mₑ": 4.6, "effective_density_of_conduction_states_at_300_K_per_cm3": 2.5e+20, "conduction_bottom_at": "near k = (0.5, 0.37, 0)", "distance_to_the_next_conduction_band_of_its_spin_eV": 0.0, "distance_to_the_conduction_bottom_of_the_other_spin_eV": 0.01, "hole_mass_mₑ": 12, "hole_masses_by_direction_mₑ": {"along a": 4.5, "along b": 39, "along c": "over 50"}, "hole_density_of_states_mass_mₑ": 5.2, "effective_density_of_valence_states_at_300_K_per_cm3": 3e+20, "valence_top_at": "Γ", "distance_to_the_next_valence_band_of_its_spin_eV": 0.0, "distance_to_the_valence_top_of_the_other_spin_eV": 0.37}, "ground_state": {"method": "r²SCAN+rVV10", "program": "dft", "energy_above_hull_meV_per_atom": 280, "magnetic_order": "ferromagnetic", "kind_of_order_is_decided_in_this_method": false}, "notes_on_the_results": {"notes": ["Holes, whose edge lies at Γ: 4.54 mₑ along a, 39.1 along b and 3600 along c, with a harmonic mean of 12.2. Their density-of-states mass, that of one band with both spins which would hold as many carriers as all their valleys do, is 5.22 mₑ. Two bands of one spin meet at the edge. The other spin's edge lies about 0.37 eV lower.", "HSE06 puts the valence top at zone-boundary point k = (0, 0.5, 0.5), so the holes' masses may differ from these.", "The remaining notes are on the crystal's structure and ground state.", "Its volume ends 7% smaller than in the measured structure from which it began. The calculation leaves out thermal and zero-point expansion.", "The magnetic order is undecided, since the lowest states are too close to rank with confidence."]}, "run_times": {"this_property": ["r²SCAN+rVV10 single point with band energies, 6 runs (54 atoms, 64 k-points, spin-polarised): from 43 s (bands at 30 k-points) to 2.8 min (bands at 320 k-points) on 16 vCPUs (AMD EPYC), summing to 9.7 min.", "BoltzTraP2, band interpolation and Boltzmann transport (54 atoms, 16 bands, 338 irreducible k-points): 4 s on 4 vCPUs (Intel Xeon).", "Together these used 2.6 vCPU-hours."]}}